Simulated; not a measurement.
{"formula": "Ti4VAu3", "space_group": "P4/mmm", "property": "optical response and colour of a metal", "method": {"name": "r²SCAN", "program": "dft", "known_error": "In our tests on 21 metals, its reflectance near 633 nm missed the measured one by 4 percentage points in the median, but by 19 to 28 in copper, TiN and AuAl₂, and in an earlier test by 38 in VN."}, "notes": ["The spectrum is that of independent particles, without local fields or spin–orbit coupling. The free electrons' damping isn't calculated, but taken as 0.1 eV. The transitions between bands are smeared by 0.1 eV, and their lifetimes, which would smooth peaks and dips, are left out.", "A reflectance is a flat surface's at normal incidence, and the colour is that of its mirror reflection in daylight. They and ε are means over polarisations. The film is free-standing and has that mean ε, and the sunlight is AM1.5G. The sphere is far smaller than the wavelength, and a value for a range is a mean over photon energy.", "r²SCAN puts the filled d bands of Au too high, so any transitions from them begin too low, in a true metal by some tenths of an eV. These are the figures of the magnetic order that is given, and can change much with that order. The plasma energy and colour can be far off if the moments are false.", "The lowest plasmon is taken as the first energy at which ε₁ rises through zero with an ε₂ under 2, or under 5 if that zero is sharp. The strongest peak of energy loss can lie far higher. Over 8 eV ε₁ often grazes zero, so the plasmon can be many eV wide, and another zero could have counted. Its energy hasn't been tested against measurement.", "The remaining notes are on the crystal's structure and ground state.", "r²SCAN can give a metal moments that are too large, or that the real one lacks, and can choose the wrong order."], "caution": "The crystal's structure or ground state is in some doubt; see the notes after the results.", "structure": {"cell": {"a": 3.039, "c": 14.34}, "sites": [["Ti", "2g", 0, 0, 0.1091], ["Ti", "2g", 0, 0, 0.369], ["V", "1c", 0.5, 0.5, 0], ["Au", "1d", 0.5, 0.5, 0.5], ["Au", "2h", 0.5, 0.5, 0.2339]], "relaxed_in": "r²SCAN", "starting_structure": "a calculated one from the Alexandria database"}, "values": {"unscreened_plasma_energy_of_free_electrons_eV": 3.88, "least_unscreened_plasma_energy_over_polarisations_eV": 2.35, "polarisation_of_plasmon_and_onset": "across c", "lowest_plasmon_eV": 11.89, "interband_onset_eV": null, "reflectance_percent": {"450 nm": 51, "550 nm": 52, "633 nm": 55, "650 nm": 56}, "permittivity_at_633_nm": {"ε1": -2.5, "ε2": 19}, "interband_ε2": {"0.5 eV": 72, "0.75 eV": 51, "1 eV": 42, "1.25 eV": 28, "1.5 eV": 22, "2 eV": 18, "3 eV": 14, "5 eV": 8.0}, "plasmonic_quality_−ε1/ε2_at_633_nm": 0.13, "colour_CIELAB": {"L*": 77, "a*": 2, "b*": 2, "C*": 3}, "sunlight_absorbed_by_an_opaque_piece_percent": 40, "daylight_through_a_10_nm_film_percent": 27, "width_of_hyperbolic_range_eV": 0.0, "absorption_of_a_small_sphere_in_water_um2_per_um3": {"400 to 700 nm": 16, "700 to 1350 nm": 5.5}, "mean_interband_ε2_from_800_to_2500_nm": 41}, "ground_state": {"method": "r²SCAN", "program": "dft", "energy_above_hull_meV_per_atom": 59, "magnetic_order": "ferrimagnetic", "kind_of_order_is_decided_in_this_method": false}, "notes_on_the_results": {"notes": ["The free electrons' plasma energy is 3.88 eV (4.4 across c and 2.4 along c). The plasmon is given for light polarised across c, where the crystal conducts best. That polarisation's ε₁ first rises through zero at 4.54 eV, but with an ε₂ of 7.7 that is too damped to count as a plasmon. The lowest zero that is sharp, or has little loss, is the plasmon at 11.89 eV.", "Up to 8 eV, the mean ε₂ of the transitions between bands has a local peak of 11 at 5.8 eV. For light polarised across c, the ε₂ of the transitions between bands is already over 1 at 0.3 eV, the lowest energy that is looked at, so no onset is given. A clear window, in which it stays under 1 just above the plasmon, is looked for only where the plasmon lies under 5 eV.", "At 633 nm, by axis, ε is −6.0 + 20i across c and 4.6 + 16i along c. Depending on the polarisation, it reflects 60% across c and 46% along c, a contrast of 15 points by the unrounded values.", "The absorption of a small sphere of it in water has no strong, clear peak between 0.5 and 5 eV, but rises to 49 μm² per μm³ by 5 eV. The sphere's plasmon needs ε₁ near −3.5 and a small ε₂.", "From 1.59 eV to 3.85 eV, ε₁ is negative for one polarisation and positive for another, and that is the widest of several such stretches. But to count as hyperbolic it has to be larger in size than ε₂ in both, and no such range is 0.05 eV wide. Within that stretch it comes nearest at 2.04 eV, where ε is −5.7 + 19i across c and 4.7 + 16i along c.", "The remaining notes are on the crystal's structure and ground state.", "The magnetic order is undecided, since the lowest states are too close to rank with confidence."]}, "run_times": {"this_property": ["r²SCAN single point with independent-particle optics (8 atoms, 676 k-points, 338-point k-mesh for the optics, 127 bands, k·p interpolation between the k-points, spin-polarised): 3.6 min on 4 vCPUs (AMD EPYC)."]}}